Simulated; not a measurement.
{"formula": "AgFeV2O7", "space_group": "P-1", "property": "infrared spectrum", "method": {"name": "r²SCAN+U (U = 2.5 eV on Fe and 1 eV on V), from the harmonic vibrations at Γ and the Born charges, with those charges from Berry phases, and with the electronic permittivity in HSE06", "program": "dft", "known_error": "In our tests of r²SCAN on 200 measured infrared and Raman lines of 41 crystals, half of the frequencies were within 1.6% and nine in ten within 7%, soft ones worst, but no intensity was compared with a measurement; none of those tests was on a magnet."}, "notes": ["In our tests HSE06's electronic permittivity was 5% below the measured one in MnO, and 7 to 25% below PBEsol+U's in four oxides.", "By symmetry, the optical modes are 33Ag, seen in Raman spectra alone; and 30Au, seen in infrared spectra alone.", "Only a few kinds of bond are examined in naming a mode's motion, so it may also stretch others.", "The lines are at their harmonic, transverse frequencies. Stability away from Γ wasn't calculated. Intensities are areas, averaged over directions and for a mole of the formula as it's written. A relative one has the largest as 100, and is null where symmetry forbids the line. Only the main shares of the kinetic energy are given.", "The remaining notes are on the crystal's structure and ground state.", "In our tests on oxides, the gap in r²SCAN with a U missed measured ones by 0.5 eV on average, and was about as often too wide as too narrow.", "r²SCAN+U can choose the wrong magnetic order, or give one to a crystal that really has none."], "values": {"infrared_active_lines": 30, "strongest_line_cm-1": 741, "its_intensity_km_per_mol": 2827, "total_intensity_km_per_mol": 13921, "highest_polar_longitudinal_frequency_cm-1": 1046, "lines": [{"frequency_cm-1": 47, "symmetry": "Au", "relative_intensity": 1, "raman_active": false, "kinetic_energy": "Ag 70%"}, {"frequency_cm-1": 48, "symmetry": "Ag", "relative_intensity": null, "raman_active": true, "kinetic_energy": "Ag 98%"}, {"frequency_cm-1": 66, "symmetry": "Ag", "relative_intensity": null, "raman_active": true, "kinetic_energy": "Ag 83%"}, {"frequency_cm-1": 74, "symmetry": "Au", "relative_intensity": 0, "raman_active": false, "kinetic_energy": "Ag 68%"}, {"frequency_cm-1": 74, "symmetry": "Ag", "relative_intensity": null, "raman_active": true, "kinetic_energy": "O 59%, V 26%"}, {"frequency_cm-1": 89, "symmetry": "Ag", "relative_intensity": null, "raman_active": true, "kinetic_energy": "Ag 59%, O 22%"}, {"frequency_cm-1": 95, "symmetry": "Au", "relative_intensity": 0, "raman_active": false, "kinetic_energy": "O 68%, V 22%", "motion": "turns V₂O₇ groups"}, {"frequency_cm-1": 107, "symmetry": "Ag", "relative_intensity": null, "raman_active": true, "kinetic_energy": "O 54%, V 27%"}, {"frequency_cm-1": 110, "symmetry": "Ag", "relative_intensity": null, "raman_active": true, "kinetic_energy": "O 69%"}, {"frequency_cm-1": 123, "symmetry": "Au", "relative_intensity": 0, "raman_active": false, "kinetic_energy": "O 73%, Ag 15%"}, {"frequency_cm-1": 124, "symmetry": "Ag", "relative_intensity": null, "raman_active": true, "kinetic_energy": "O 60%, V 26%"}, {"frequency_cm-1": 131, "symmetry": "Ag", "relative_intensity": null, "raman_active": true, "kinetic_energy": "O 69%, Fe 17%", "motion": "turns V₂O₇ groups"}, {"frequency_cm-1": 142, "symmetry": "Au", "relative_intensity": 0, "raman_active": false, "kinetic_energy": "O 45%, Fe 21%, V 19%"}, {"frequency_cm-1": 147, "symmetry": "Au", "relative_intensity": 1, "raman_active": false, "kinetic_energy": "O 65%, Ag 15%"}, {"frequency_cm-1": 155, "symmetry": "Ag", "relative_intensity": null, "raman_active": true, "kinetic_energy": "O 76%", "motion": "bends V₂O₇ groups"}, {"frequency_cm-1": 162, "symmetry": "Ag", "relative_intensity": null, "raman_active": true, "kinetic_energy": "O 61%, V 26%"}, {"frequency_cm-1": 173, "symmetry": "Au", "relative_intensity": 1, "raman_active": false, "kinetic_energy": "O 89%", "motion": "bends V₂O₇ groups"}, {"frequency_cm-1": 187, "symmetry": "Ag", "relative_intensity": null, "raman_active": true, "kinetic_energy": "O 49%, Fe 39%"}, {"frequency_cm-1": 197, "symmetry": "Au", "relative_intensity": 3, "raman_active": false, "kinetic_energy": "O 60%, V 18%", "motion": "bends V₂O₇ groups"}, {"frequency_cm-1": 203, "symmetry": "Ag", "relative_intensity": null, "raman_active": true, "kinetic_energy": "O 73%, Fe 17%", "motion": "bends V₂O₇ groups"}, {"frequency_cm-1": 204, "symmetry": "Au", "relative_intensity": 7, "raman_active": false, "kinetic_energy": "O 70%, Fe 25%"}, {"frequency_cm-1": 221, "symmetry": "Ag", "relative_intensity": null, "raman_active": true, "kinetic_energy": "O 45%, V 32%"}, {"frequency_cm-1": 222, "symmetry": "Au", "relative_intensity": 5, "raman_active": false, "kinetic_energy": "O 66%, Fe 24%"}, {"frequency_cm-1": 238, "symmetry": "Au", "relative_intensity": 26, "raman_active": false, "kinetic_energy": "O 53%, Fe 43%"}, {"frequency_cm-1": 242, "symmetry": "Ag", "relative_intensity": null, "raman_active": true, "kinetic_energy": "Fe 48%, O 46%"}, {"frequency_cm-1": 254, "symmetry": "Au", "relative_intensity": 10, "raman_active": false, "kinetic_energy": "O 58%, Fe 26%"}, {"frequency_cm-1": 269, "symmetry": "Ag", "relative_intensity": null, "raman_active": true, "kinetic_energy": "O 69%, V 18%", "motion": "bends V₂O₇ groups"}, {"frequency_cm-1": 283, "symmetry": "Au", "relative_intensity": 5, "raman_active": false, "kinetic_energy": "O 75%, V 17%", "motion": "bends V₂O₇ groups"}, {"frequency_cm-1": 294, "symmetry": "Ag", "relative_intensity": null, "raman_active": true, "kinetic_energy": "O 65%, V 19%", "motion": "bends V₂O₇ groups"}, {"frequency_cm-1": 301, "symmetry": "Ag", "relative_intensity": null, "raman_active": true, "kinetic_energy": "O 81%, V 15%", "motion": "bends V₂O₇ groups"}, {"frequency_cm-1": 306, "symmetry": "Ag", "relative_intensity": null, "raman_active": true, "kinetic_energy": "O 50%, Fe 33%, V 16%", "motion": "bends V₂O₇ groups"}, {"frequency_cm-1": 307, "symmetry": "Au", "relative_intensity": 11, "raman_active": false, "kinetic_energy": "O 59%, Fe 24%, V 17%", "motion": "bends V₂O₇ groups"}, {"frequency_cm-1": 311, "symmetry": "Au", "relative_intensity": 8, "raman_active": false, "kinetic_energy": "O 70%, V 15%", "motion": "bends V₂O₇ groups"}, {"frequency_cm-1": 319, "symmetry": "Ag", "relative_intensity": null, "raman_active": true, "kinetic_energy": "O 74%", "motion": "bends V₂O₇ groups"}, {"frequency_cm-1": 320, "symmetry": "Au", "relative_intensity": 11, "raman_active": false, "kinetic_energy": "O 78%, V 19%", "motion": "bends V₂O₇ groups"}, {"frequency_cm-1": 332, "symmetry": "Au", "relative_intensity": 1, "raman_active": false, "kinetic_energy": "O 81%, V 17%", "motion": "bends V₂O₇ groups"}, {"frequency_cm-1": 336, "symmetry": "Au", "relative_intensity": 4, "raman_active": false, "kinetic_energy": "O 90%", "motion": "bends V₂O₇ groups"}, {"frequency_cm-1": 343, "symmetry": "Ag", "relative_intensity": null, "raman_active": true, "kinetic_energy": "O 84%", "motion": "bends V₂O₇ groups"}, {"frequency_cm-1": 354, "symmetry": "Ag", "relative_intensity": null, "raman_active": true, "kinetic_energy": "O 84%", "motion": "bends V₂O₇ groups"}, {"frequency_cm-1": 354, "symmetry": "Au", "relative_intensity": 9, "raman_active": false, "kinetic_energy": "O 81%", "motion": "bends V₂O₇ groups"}, {"frequency_cm-1": 373, "symmetry": "Ag", "relative_intensity": null, "raman_active": true, "kinetic_energy": "O 75%, V 22%", "motion": "bends V₂O₇ groups"}, {"frequency_cm-1": 380, "symmetry": "Au", "relative_intensity": 3, "raman_active": false, "kinetic_energy": "O 75%, V 16%", "motion": "bends V₂O₇ groups"}, {"frequency_cm-1": 388, "symmetry": "Ag", "relative_intensity": null, "raman_active": true, "kinetic_energy": "O 79%", "motion": "bends V₂O₇ groups"}, {"frequency_cm-1": 398, "symmetry": "Ag", "relative_intensity": null, "raman_active": true, "kinetic_energy": "O 94%", "motion": "bends V₂O₇ groups"}, {"frequency_cm-1": 414, "symmetry": "Au", "relative_intensity": 10, "raman_active": false, "kinetic_energy": "O 87%", "motion": "bends V₂O₇ groups"}, {"frequency_cm-1": 414, "symmetry": "Ag", "relative_intensity": null, "raman_active": true, "kinetic_energy": "O 85%", "motion": "bends V₂O₇ groups"}, {"frequency_cm-1": 428, "symmetry": "Au", "relative_intensity": 14, "raman_active": false, "kinetic_energy": "O 73%, V 26%", "motion": "bends V₂O₇ groups"}, {"frequency_cm-1": 483, "symmetry": "Au", "relative_intensity": 2, "raman_active": false, "kinetic_energy": "V 65%, O 35%", "motion": "stretches V–O symmetrically"}, {"frequency_cm-1": 488, "symmetry": "Ag", "relative_intensity": null, "raman_active": true, "kinetic_energy": "V 65%, O 34%", "motion": "stretches V–O symmetrically"}, {"frequency_cm-1": 662, "symmetry": "Au", "relative_intensity": 77, "raman_active": false, "kinetic_energy": "O 67%, V 32%", "motion": "stretches V–O"}, {"frequency_cm-1": 694, "symmetry": "Ag", "relative_intensity": null, "raman_active": true, "kinetic_energy": "O 73%, V 26%", "motion": "stretches V–O"}, {"frequency_cm-1": 741, "symmetry": "Au", "relative_intensity": 100, "raman_active": false, "kinetic_energy": "O 67%, V 32%", "motion": "stretches V–O antisymmetrically"}, {"frequency_cm-1": 751, "symmetry": "Ag", "relative_intensity": null, "raman_active": true, "kinetic_energy": "O 70%, V 30%", "motion": "stretches V–O antisymmetrically"}, {"frequency_cm-1": 761, "symmetry": "Ag", "relative_intensity": null, "raman_active": true, "kinetic_energy": "O 67%, V 33%", "motion": "stretches V–O antisymmetrically"}, {"frequency_cm-1": 764, "symmetry": "Au", "relative_intensity": 78, "raman_active": false, "kinetic_energy": "O 71%, V 29%", "motion": "stretches V–O antisymmetrically"}, {"frequency_cm-1": 832, "symmetry": "Ag", "relative_intensity": null, "raman_active": true, "kinetic_energy": "O 70%, V 30%", "motion": "stretches V–O antisymmetrically"}, {"frequency_cm-1": 860, "symmetry": "Au", "relative_intensity": 12, "raman_active": false, "kinetic_energy": "O 77%, V 23%", "motion": "stretches V–O antisymmetrically"}, {"frequency_cm-1": 895, "symmetry": "Ag", "relative_intensity": null, "raman_active": true, "kinetic_energy": "O 84%, V 15%", "motion": "stretches V–O antisymmetrically"}, {"frequency_cm-1": 903, "symmetry": "Au", "relative_intensity": 31, "raman_active": false, "kinetic_energy": "O 85%", "motion": "stretches V–O"}, {"frequency_cm-1": 949, "symmetry": "Ag", "relative_intensity": null, "raman_active": true, "kinetic_energy": "O 87%", "motion": "stretches V–O"}, {"frequency_cm-1": 954, "symmetry": "Au", "relative_intensity": 38, "raman_active": false, "kinetic_energy": "O 87%", "motion": "stretches V–O"}, {"frequency_cm-1": 967, "symmetry": "Ag", "relative_intensity": null, "raman_active": true, "kinetic_energy": "O 83%, V 16%", "motion": "stretches V–O"}, {"frequency_cm-1": 970, "symmetry": "Au", "relative_intensity": 23, "raman_active": false, "kinetic_energy": "O 80%, V 20%", "motion": "stretches V–O"}]}, "structure": {"cell": {"a": 5.617, "b": 7.456, "c": 7.65, "alpha": 64.89, "beta": 89.55, "gamma": 78.83}, "sites": [["Ag", "2i", 0.1682, 0.3363, 0.4601], ["Fe", "2i", 0.1756, 0.3182, 0.9756], ["V", "2i", 0.2975, 0.7817, 0.2467], ["V", "2i", 0.3053, 0.7767, 0.7127], ["O", "2i", 0.08, 0.6544, 0.2271], ["O", "2i", 0.1018, 0.635, 0.8605], ["O", "2i", 0.2087, 0.0156, 0.6609], ["O", "2i", 0.2238, 0.0241, 0.0899], ["O", "2i", 0.3215, 0.7516, 0.4894], ["O", "2i", 0.4114, 0.3013, 0.1749], ["O", "2i", 0.4287, 0.329, 0.794]], "relaxed_in": "r²SCAN+U (U = 2.5 eV on Fe and 1 eV on V)", "starting_structure": "a measured one from the Crystallography Open Database"}, "ground_state": {"method": "r²SCAN+U", "program": "dft", "energy_above_hull_meV_per_atom": 0, "magnetic_order": "antiferromagnetic"}, "notes_on_the_results": {"notes": ["The Born charges, as means over directions and each element's atoms, are 1.28 for Ag, 5.07 for Fe, 4.52 for V and −2.20 for O. A line's dipole needn't follow from the mean Born charges, since their principal values run from −6.13 to −0.62 for O."]}, "run_times": {"this_property": ["r²SCAN+U finite-difference Γ-point phonons with their ground state (44 atoms, 30 k-points, spin-polarised): 66 min on 16 vCPUs (AMD EPYC).", "r²SCAN+U single point with Berry-phase polarisation, 67 runs (44 atoms, 60 k-points, spin-polarised): 70 s to 1.9 min each on 16 vCPUs (AMD EPYC), summing to 1.7 h.", "HSE06 single point (44 atoms, 12 k-points, spin-polarised): 3.1 min on 16 vCPUs (AMD EPYC).", "HSE06 DFPT permittivity and Born charges with their ground state (44 atoms, 12 k-points, further k-points of its own for the field's response, spin-polarised): 23 min on 32 vCPUs (AMD EPYC).", "Together these used 58 vCPU-hours."]}}